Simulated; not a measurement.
{"formula": "Ba2NiSi3", "space_group": "P-62m", "property": "vacancy", "of": {"defect": "Si vacancy", "site": ["Si", "6k", 0.2207, 0.5381, 0.5], "charge": 0}, "method": {"name": "r²SCAN supercell, relaxed in a fixed cell", "program": "dft", "known_error": "In 25 pure metals the vacancy's energy was 0.3 eV from the measured one on average and up to 1.1 eV off; no alloy or metallic compound was checked, and of magnetic compounds only two oxides, whose O vacancies were 0.3 and 0.9 eV too high."}, "notes": ["It is in a supercell of 54 atoms that repeats every 11.4 Å.", "In the compound the chemical potential of Si is at most its element's, and wherever it is lower, the vacancy costs less by as much.", "An element's sites are numbered in the order in which the structure lists them."], "structure": {"cell": {"a": 11.429, "c": 3.89}, "sites": [["Ba", "3f", 0.2874, 0, 0], ["Ba", "3f", 0.6178, 0, 0], ["Ni", "1a", 0, 0, 0], ["Ni", "2c", "1/3", "2/3", 0], ["Si", "3g", 0.8777, 0, 0.5], ["Si", "6k", 0.2207, 0.5381, 0.5]], "relaxed_in": "r²SCAN", "starting_structure": "a measured one from the Crystallography Open Database"}, "values": {"formation_energy_with_its_atom_put_in_its_element_eV": 1.3, "the_same_with_no_atom_moved_eV": 1.79, "element_as": "Si (space group Fd-3m)", "change_of_net_moment_muB": 0.0}, "ground_state": {"method": "r²SCAN", "program": "dft", "energy_above_hull_meV_per_atom": 2, "magnetic_order": "none"}, "notes_on_the_results": {"notes": ["Of the sites that DFT relaxed, the cheapest is Si2.", "Relaxing moves the nearest atoms: 2 Ni by 0.05 Å outwards; 2 Si by 0.14 to 1.02 Å inwards.", "A learned potential (PET-OMat) gave DFT its first guesses, and found no other low minimum by pushing the atoms around this vacancy. From the undistorted crystal, DFT reached the same energy. Also relaxed: Si1, 0.36 eV higher (its largest move is Ba's 0.15 Å). That comparison is only on the relaxation's coarser k-points."]}, "run_times": {"this_property": ["The learned potential PET-OMat, relaxations of a supercell with a vacancy (53 atoms, 2 defect positions): 31 s on 16 vCPUs (AMD EPYC).", "r²SCAN relaxation in a fixed cell, 2 runs (3×3×3 k-mesh): 45 s (54 atoms, 5 steps) and 91 s (53 atoms, 7 steps) on 16 vCPUs (AMD EPYC).", "r²SCAN relaxation in a fixed cell (53 atoms, 3×3×3 k-mesh, 4 steps): 99 s on 4 vCPUs (Intel Xeon 6975P-C).", "r²SCAN relaxation in a fixed cell (53 atoms, 3×3×3 k-mesh, 8 steps): 6 s on one H100 GPU.", "r²SCAN single point, 2 runs (53 atoms): 1.9 min (5×5×5 k-mesh) and 2.1 min (3×3×3 k-mesh, spin-polarised) on 16 vCPUs.", "r²SCAN single point, 4 runs (53 atoms, 3×3×3 k-mesh): from 4 s to 6 s (spin-polarised) on one H100 GPU, summing to 20 s.", "r²SCAN single point, 5 runs: from 38 s (18 atoms, 375 k-points) to 4.6 min (53 atoms, 3×3×3 k-mesh, spin-polarised) on 4 vCPUs, summing to 11 min.", "Together these used 2.7 vCPU-hours and 26 s of an H100.", "Its runs, timed or not, include those on the perfect crystal, but not any shared ones behind its element's energy."]}}